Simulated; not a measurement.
{"formula": "SrAl2Ge2", "space_group": "I4/mmm", "property": "orbital make-up of the electronic states", "method": {"name": "r²SCAN, with Löwdin's projections of the states", "program": "our DFT code", "known_error": "In our tests on 61 crystals, our DFT code and VASP agreed within 0.05 eV on a centre and 1 point on a share nine times in ten, but another choice of orbitals often changes a share by 10 to 60% of itself, and typically moves a centre by 0.1 eV, or by 0.3 for an early metal's d and 0.7 for a metal's p."}, "notes": ["Our DFT code projects the states on free atoms' orbitals, made orthogonal by Löwdin's method, and our own script averages over energy, so counts and shares are approximate.", "A shell's centre is the mean energy of the middle 80% of its filled states, over all its element's atoms, and its marks are the means around their 10% and 90% points. Its count includes its share of the bonds, so a formally empty shell has one too.", "Energies are from the Fermi level, and states are counted down to −17 eV. A shell may have gaps between its marks, so its centre is a mean and needn't be a level. Weight in a distant band can pull a mark far out, and the centre too.", "Densities of states are of both spins, and are converged to about 5%, except beside narrow peaks and in dips. Those at the Fermi level are averaged over about 0.1 eV, so beside a steep edge they take in its tail.", "The rest of the states lies in shells that aren't named, such as most elements' outer s, or in no orbital, as between the atoms. Most metals' empty p shells aren't projected on, so their neighbours' counts and shares take in part of that weight.", "The empty d shell of Sr is projected on for the shares, and not for the counts.", "The d shell of Sr is wide enough to take in part of the neighbours' states, so its weight at the Fermi level can be too high."], "values": {"filled_shells": {"Al 3p": {"electrons_per_atom": 1.9, "centre_eV": -5.18, "lower_mark_eV": -10.1, "upper_mark_eV": -1.7}, "Ge 4s": {"electrons_per_atom": 1.5, "centre_eV": -8.27, "lower_mark_eV": -10.9, "upper_mark_eV": -2.9}, "Ge 4p": {"electrons_per_atom": 3.4, "centre_eV": -2.91, "lower_mark_eV": -5.8, "upper_mark_eV": -0.7}}, "states_at_the_fermi_level_per_eV_per_atom": 0.12, "mean_states_per_eV_per_atom_in_ranges_from_the_fermi_level": {"−1.5 to 0 eV": 0.32, "−0.3 to 0 eV": 0.18, "0 to 0.3 eV": 0.1, "0 to 1.5 eV": 0.31}, "shares_at_the_fermi_level_percent": {"Ge 4p": 43, "Sr 4d": 18, "Al 3p": 12, "Ge 4s": 5, "the rest": 22}, "states_at_the_fermi_level_per_eV_per_atom_of_its_element": {"Sr 4d": 0.11, "Al 3p": 0.036, "Ge 4s": 0.015, "Ge 4p": 0.13}}, "structure": {"cell": {"a": 4.094, "c": 13.345}, "sites": [["Sr", "2a", 0, 0, 0], ["Al", "4d", 0, 0.5, 0.25], ["Ge", "4e", 0, 0, 0.3673]], "relaxed_in": "r²SCAN", "starting_structure": "a calculated one from the Alexandria database"}, "ground_state": {"method": "r²SCAN", "program": "our DFT code", "energy_above_hull_meV_per_atom": 78, "magnetic_order": "none"}, "notes_on_the_results": {"notes": ["Within 1.5 eV of the Fermi level the density of states, per eV and atom and averaged over about 0.1 eV, is highest (0.69) at the upper end of that range. Within 1.5 eV of the Fermi level it is lowest (0.096) at +0.25 eV.", "The remaining notes are on the crystal's structure and ground state.", "The crystal lies 78 meV per atom above another structure of this formula, one from the Materials Project in space group P-3m1."]}, "run_times": {"this_property": ["Our DFT code, r²SCAN single point with density of states, 2 runs (5 atoms, 9×9×9 k-mesh, 17×17×17 k-mesh for the density of states): 8 to 10 s each on 16 vCPUs (Intel Xeon).", "Of these, the runs added for the analysis of the shells (methods run: r²SCAN) used 2.7 vCPU-minutes.", "Of these, the runs added for the analysis of the Fermi level (methods run: r²SCAN) used 2.1 vCPU-minutes.", "A calculation may also rest on runs that weren't added for it."]}}